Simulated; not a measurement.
{"formula": "YPd2Ge2", "space_group": "I4/mmm", "property": "vacancy", "of": {"defect": "Ge vacancy", "charge": 0}, "method": {"name": "r²SCAN supercell, relaxed in a fixed cell", "program": "dft", "known_error": "In 25 pure metals the vacancy's energy was 0.3 eV from the measured one on average and up to 1.1 eV off; no alloy or metallic compound was checked, and of magnetic compounds only two oxides, whose O vacancies were 0.3 and 0.9 eV too high."}, "notes": ["It is in a supercell of 50 atoms that repeats every 9.5 Å.", "In the compound the chemical potential of Ge is at most its element's, and wherever it is lower, the vacancy costs less by as much."], "caution": "The crystal's structure or ground state is in some doubt; see the notes after the results.", "structure": {"cell": {"a": 4.233, "c": 10.152}, "sites": [["Y", "2a", 0, 0, 0], ["Pd", "4d", 0, 0.5, 0.25], ["Ge", "4e", 0, 0, 0.3806]], "relaxed_in": "r²SCAN", "starting_structure": "a calculated one from the Open Quantum Materials Database"}, "values": {"formation_energy_with_its_atom_put_in_its_element_eV": 1.9, "the_same_with_no_atom_moved_eV": 2.13, "element_as": "Ge (space group Fd-3m)", "change_of_net_moment_muB": 0.0}, "ground_state": {"method": "r²SCAN", "program": "dft", "energy_above_hull_meV_per_atom": 0, "magnetic_order": "none"}, "notes_on_the_results": {"notes": ["Relaxing moves the nearest atoms: 1 Ge by 0.30 Å inwards; 4 Pd by 0.12 Å inwards on average.", "A learned potential (PET-OMat) gave DFT its first guess, and found no other low minimum by pushing the atoms around this vacancy. From the undistorted crystal, DFT reached the same energy.", "The remaining notes are on the crystal's structure and ground state.", "Learned potentials relaxed some other structures of this formula and put them higher, and DFT didn't calculate them, so one may still be lower."]}, "run_times": {"this_property": ["The learned potential PET-OMat, relaxations of a supercell with a vacancy (49 atoms, 1 defect position): 29 s on 16 vCPUs (AMD EPYC).", "r²SCAN relaxation in a fixed cell, 3 runs (18 k-points): from 35 s (50 atoms, 4 steps) to 64 s (49 atoms, 5 steps) on 16 vCPUs (AMD EPYC), summing to 2.6 min.", "r²SCAN single point, 7 runs: from 27 s (5 atoms, 1,750 k-points) to 3.5 min (49 atoms, 175 k-points) on 16 vCPUs (AMD EPYC), summing to 9.7 min.", "r²SCAN single point (5 atoms, 180 k-points): 13 s on 4 vCPUs (AMD EPYC).", "Together these used 3.4 vCPU-hours.", "Its runs, timed or not, include those on the perfect crystal, but not any shared ones behind its element's energy."]}}